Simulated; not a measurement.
{"formula": "Na3Co(AsO4)(CO3)", "space_group": "P2_1", "property": "altermagnetism and spin splitting", "method": {"name": "r²SCAN+U (U = 2.3 eV on Co)", "program": "dft", "known_error": "Its classing of a given order agreed with a second analysis for all 137 antiferromagnets in our tests, so it is as sure as the calculated order and structure."}, "notes": ["The remaining notes are on the crystal's structure and ground state.", "In our tests on oxides, the gap in r²SCAN with a U missed measured ones by 0.5 eV on average, and was about as often too wide as too narrow.", "r²SCAN+U can choose the wrong magnetic order, or give one to a crystal that really has none.", "With a U, an order of the d orbitals can distort a crystal far more than it really does."], "structure": {"cell": {"a": 5.132, "b": 6.751, "c": 9.067, "beta": 90.31}, "sites": [["Na", "2a", 0.2283, 0, 0.0799], ["Na", "2a", 0.2468, 0.7497, 0.7457], ["Na", "2a", 0.2479, 0.2492, 0.7461], ["Co", "2a", 0.2126, 0.5031, 0.3511], ["C", "2a", 0.2761, 0.4999, 0.0586], ["As", "2a", 0.3059, 0.9999, 0.4147], ["O", "2a", 0.0563, 0.503, 0.1278], ["O", "2a", 0.1686, 0.9986, 0.5824], ["O", "2a", 0.2221, 0.1967, 0.3092], ["O", "2a", 0.2265, 0.8031, 0.3073], ["O", "2a", 0.2779, 0.4996, 0.9168], ["O", "2a", 0.3655, 0.4987, 0.5597], ["O", "2a", 0.4898, 0.4968, 0.1329]], "relaxed_in": "r²SCAN+U (U = 2.3 eV on Co)", "starting_structure": "a calculated one from the Materials Project"}, "values": {"is_altermagnet": false, "largest_spin_moment_within_a_sphere_μB": 2.6, "best_other_order_less_best_altermagnet_meV_per_magnetic_atom": -2.5}, "ground_state": {"method": "r²SCAN+U", "program": "dft", "energy_above_hull_meV_per_atom": 0, "magnetic_order": "antiferromagnetic"}, "notes_on_the_results": {"notes": ["In the calculated order, spins are opposed in half of the Co–Co pairs at 4.85 Å and in none at 5.13 Å. The real crystal's pattern can be another.", "It isn't an altermagnet, since a translation takes one spin's atoms to the other's, which makes the two spins' bands the same at every k-point. Of the orders that were searched, the best altermagnet lies 2.5 meV per Co higher. That compares the best order of each sort on the structure and k-points of the search's rougher runs, and so leaves out what each gains by relaxing.", "The remaining notes are on the crystal's structure and ground state.", "The crystal's structure is within 0.1 Å of space group P2_1/m.", "The crystal's relaxation began in space group P2_1/m with 26 atoms in the primitive cell, and didn't keep that symmetry."]}}